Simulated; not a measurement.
{"formula": "Ta7Fe6", "space_group": "R-3m", "property": "phonon-limited electrical resistivity", "method": {"name": "An attempt at harmonic phonons and their coupling to each spin's electrons by linear response in PBEsol, without spin–orbit coupling, and then at the Boltzmann equation with the spins held as they came out, whose result our own script scales to the converged plasma energies", "program": "dft"}, "notes": ["Magnons and disorder of the spins are left out. They add to the resistivity and mix the two spins' currents, the more so the nearer the ordering temperature is, which isn't calculated here. Spin–orbit coupling, which mixes the spins, is left out too, and may matter with Ta.", "These numbers are for spins that are held in order, which can itself make directions differ. If the real crystal orders only below 300 K, or not at all, then at 300 K its current isn't polarised, and any disordered moments may scatter more than the phonons do.", "It's in PBEsol since we don't run r²SCAN's linear response on magnets.", "The remaining notes are on the crystal's structure and ground state.", "r²SCAN can give a metal moments that are too large, or that the real one lacks, and can choose the wrong order."], "caution": "Some of these results are doubtful; see the notes after them.", "values": {"resistivity_300K_microohm_cm": null}, "structure": {"cell": {"a": 4.928, "c": 27.499}, "sites": [["Ta", "3a", 0, 0, 0], ["Ta", "6c", 0, 0, 0.1667], ["Ta", "6c", 0, 0, 0.3491], ["Ta", "6c", 0, 0, 0.4526], ["Fe", "18h", 0.1642, 0.8358, 0.7443]], "relaxed_in": "r²SCAN", "starting_structure": "a calculated one from the Materials Project"}, "ground_state": {"method": "r²SCAN", "program": "dft", "energy_above_hull_meV_per_atom": 0, "magnetic_order": "antiferromagnetic"}, "notes_on_the_results": {"notes": ["No value is given. PBEsol loses or turns 45% of its moments, so the response would be of another state than the ground state's. Either state may be the real one.", "Its Fermi surface has features that are too fine for the mesh. There were 2 runs, in which the phonons' mesh, the k-points and the Fermi surface's mesh stood for supercells of the following widths. At 14, 29 and 86 Å, the Fermi surface wasn't well resolved. At 14, 29 and 115 Å, the same happened. No larger mesh was tried, by our limits on a calculation's memory and time. The run's numbers follow all the same. They may be far off.", "The DFT code relaxed the crystal again in PBEsol, starting from the ground state's magnetic order, where its volume is 4.6% smaller and its cell's proportions change by 2%. The moments within its atoms' spheres are 45% below the ground state's. Linear response gave its harmonic phonons and their coupling to each spin's electrons, on a mesh that stands for a supercell 14 Å wide.", "With the spins held as they came out, the Boltzmann equation gives a perfect crystal 171 μΩ cm from phonons at 300 K, as the inverse of its mean conductivity. It is 147 in the plane of a and b, and 256 along c. The mean free path, weighted by the current, is 1.23 nm. That is so short that a real crystal's resistivity would begin to saturate.", "Carriers, in PBEsol: those of each spin have a plasma energy of 1.60 eV and 0.59 states per eV per atom, with λ = 0.73 and λ_tr = 0.70. λ_tr counts each collision by how much it turns the current.", "The two spins conduct alike along every direction, so the current isn't polarised.", "By Drude's formula, the resistivity is scaled from the plasma energies on the Fermi surface's mesh to the converged ones. On half as many points along each axis of that mesh, it differs by up to 5%. For a spin that carries much of the current, the density of states on the mesh for the Fermi surface is 12% below the converged one, so λ is probably about as much too low. These numbers are from the run at 14, 29 and 115 Å. At q = (0, 0, 1.5) and q = (0.5, 0, 0.5) in the reciprocal axes of the cell that is given, where a distortion would double the primitive cell, the phonons are merely interpolated, so an instability there could be missed."], "on_the_method": {"known_error": "It leaves out magnons and disorder of the spins, and in our tests it gave 0.24 to 0.79 times the measured resistivities of seven magnets that are ordered at 300 K, and Fe's current a polarisation of 21%, against 77% measured in a film (arXiv:2412.20531). Those runs had passed the checks that this one failed."}}, "run_times": {"this_property": ["PBEsol single point, 2 runs (13 atoms, spin-polarised): 10 s (50 k-points) and 54 s (500 k-points) on 4 vCPUs (AMD EPYC).", "PBEsol relaxation (13 atoms, 242 k-points, spin-polarised, 7 steps): 20 s on 16 vCPUs (AMD EPYC).", "PBEsol DFPT electron–phonon coupling with its ground state and Boltzmann resistivity, 2 runs (13 atoms, 128 k-points, 16-point q-mesh, spin-polarised): 4.2 h (8,192-point fine k- and q-mesh) and 4.8 h (3,456-point fine k- and q-mesh) on 60 vCPUs (Intel Xeon).", "Together these used 538 vCPU-hours."]}}